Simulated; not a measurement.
{"formula": "Ra2Cu2NpSe5", "space_group": "C2/m", "property": "refractive index and optical absorption", "method": {"name": "r²SCAN+rVV10 by independent particles, moved to HSE06's gap, without excitons, local fields, phonons or spin–orbit coupling", "program": "dft", "known_error": "We have no test on magnets, and in our tests on 54 other crystals with direct gaps over 1.2 eV, it missed the refractive index measured below the gap by 3% on average."}, "notes": ["In a magnet one shift for all transitions is crude, and those within an ion's own shell, which colour many such crystals, are missing. With Np, spin–orbit coupling could lower the edge by anything from almost nothing to about 1.2 eV, and no value from this spectrum is corrected for that. If p, d or f levels of Np form a band edge, spin–orbit coupling mixes them, which can brighten a weak or forbidden transition, though not one that parity forbids, and can shrink the spread between polarisations. r²SCAN+rVV10 misplaces the f levels of Np, so the transitions from or to them are unreliable.", "Spin–orbit coupling, which is left out, splits a partly filled f shell, and may change the gap and this spectrum markedly.", "The onsets share the error of HSE06's gap. We have no test on such magnets, and in our tests on four magnetic dioxides of actinides HSE06 missed the measured gap by 0.3 eV on average.", "The remaining notes are on the crystal's structure and ground state.", "Nearly all the compounds of Ra from which the hull is built are copies of like elements' compounds, so a missing competing phase is likelier than usual.", "A partly filled 5f shell has several states in r²SCAN, and a calculation can end in one that is up to 0.1 eV per atom above the lowest, with another gap and another ranking of the magnetic orders.", "The ground state's moments on neptunium are the spins alone, without the orbital moments that spin–orbit coupling brings. The real moments on neptunium, and their order, may be quite different, or they may vanish.", "r²SCAN puts the filled 5f levels of neptunium too high and the empty ones too low, so the real gap may be much wider than r²SCAN's.", "r²SCAN+rVV10 can choose the wrong magnetic order, or give one to a crystal that really has none."], "caution": "The crystal's structure or ground state is in some doubt; see the notes after the results.", "values": {"refractive_index_at_long_wavelengths": 2.72, "electronic_permittivity": 7.41, "refractive_index_at_589_nm": 2.66, "refractive_index_at_589_nm_by_polarisation": {"at 14° from c": 2.31, "at 40° from a": 2.82, "along b": 2.97}, "birefringence_at_long_wavelengths": 0.327, "birefringence_at_589_nm": 0.664, "abbe_number": null, "onset_of_direct_absorption_at_1_per_μm_eV": 1.54, "onset_above_band_gap_eV": 0.39, "onset_of_direct_absorption_at_10_per_μm_eV": 1.72, "direct_absorption_at_589_nm_per_μm": 15, "efficiency_of_an_ideal_solar_cell_0.5_μm_thick_by_direct_absorption_percent": 21.8}, "structure": {"cell": {"a": 14.372, "b": 4.259, "c": 9.731, "beta": 115.62}, "sites": [["Ra", "4i", 0.1775, 0, 0.7003], ["Cu", "4i", 0.4506, 0, 0.7097], ["Np", "2a", 0, 0, 0], ["Se", "2d", 0, 0.5, 0.5], ["Se", "4i", 0.1415, 0, 0.3083], ["Se", "4i", 0.3868, 0, 0.0608]], "relaxed_in": "r²SCAN+rVV10", "starting_structure": "a guess, made by putting other elements into another crystal's structure, with its cell estimated from like compounds, by learned potentials and a fit to DFT's volumes"}, "ground_state": {"method": "r²SCAN+rVV10", "program": "dft", "energy_above_hull_meV_per_atom": 0, "magnetic_order": "antiferromagnetic"}, "notes_on_the_results": {"notes": ["Every transition is moved up by 0.73 eV, which makes the least direct gap 1.47 eV, as in HSE06. The band gap in HSE06 is 1.15 eV, and without phonons nothing is absorbed between the two.", "The transition across r²SCAN+rVV10's least direct gap is forbidden or nearly so: its Kane energy 2|p|²/m is under 0.01 eV. The first transition at that point whose mean Kane energy is 1 eV or more lies 2.20 eV higher.", "Some polarisation reaches 1 per μm at 1.52 eV, and at 1.61 eV all of them do, a spread of 0.09 eV. The first polarisation lies at 17° from c and the last along b, 90° apart.", "Up to 8 eV, the mean ε₂, smoothed by 0.1 eV, has peaks of 3.8 at 2.0 eV, 3.0 at 2.9 eV, 6.4 at 4.1 eV and 6.7 at 5.2 eV.", "Light of 589 nm lies above the direct gap, so the index there is the real part of a complex one, which we haven't tested and which can change fast with the wavelength. The mean index doesn't rise from 656 nm to 486, where it is 2.98 and 2.68, so it has no Abbe number.", "Sunlight (AM1.5G) offers 42.3 mA/cm² above the band gap of 1.15 eV, of which a film 500 nm thick on a mirror, with no reflection at its front, absorbs 27.9 by direct transitions. With only the radiative loss of a perfect absorber with that gap, a film's efficiency would be 21.8%. With so indirect a gap a real film also absorbs with a phonon's help, as silicon does, and could be far more efficient.", "The remaining notes are on the crystal's structure and ground state.", "The ground state's band edges weren't searched for again with spin–orbit coupling, so its gap with that may be too wide."]}, "run_times": {"this_property": ["HSE06 single point with band energies, 2 runs (20 atoms, 10 k-points, bands at 3 k-points, spin-polarised): 24 to 39 min each on 32 vCPUs (Intel Xeon).", "PBEsol+U single point, 2 runs (20 atoms, 5 k-points, spin-polarised): 37 s to 7.0 min each on 4 vCPUs (Intel Xeon).", "PBEsol+U search for the lowest filling of the orbitals (20 atoms, 5 k-points, spin-polarised, light settings): 4.0 min on 4 vCPUs (Intel Xeon).", "r²SCAN+rVV10 single point with independent-particle optics, 2 runs (20 atoms, 96 k-points, spin-polarised): 3.9 min (1 k-point for the optics, 75 empty bands) and 60 min (140 empty bands, k·p interpolation between the k-points) on 16 vCPUs.", "Together these used 51 vCPU-hours."]}}